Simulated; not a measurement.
{"formula": "Y3Au7Si4", "space_group": "C2/m", "property": "orbital make-up of the electronic states", "method": {"name": "r²SCAN, with Löwdin's projections of the states", "program": "our DFT code", "known_error": "In our tests on 61 crystals, our DFT code and VASP agreed within 0.05 eV on a centre and 1 point on a share nine times in ten, but another choice of orbitals often changes a share by 10 to 60% of itself, and typically moves a centre by 0.1 eV, or by 0.3 for an early metal's d and 0.7 for a metal's p."}, "notes": ["Our DFT code projects the states on free atoms' orbitals, made orthogonal by Löwdin's method, and our own script averages over energy, so counts and shares are approximate.", "A shell's centre is the mean energy of the middle 80% of its filled states, over all its element's atoms, and its marks are the means around their 10% and 90% points. Its count includes its share of the bonds, so a formally empty shell has one too.", "Energies are from the Fermi level, and states are counted down to −12 eV, or −17 for Y 4d and Si 3p. A shell may have gaps between its marks, so its centre is a mean and needn't be a level. Weight in a distant band can pull a mark far out, and the centre too.", "Densities of states are of both spins, and are converged to about 5%, except beside narrow peaks and in dips. Those at the Fermi level are averaged over about 0.1 eV, so beside a steep edge they take in its tail.", "The rest of the states lies in shells that aren't named, such as most elements' outer s, or in no orbital, as between the atoms. Most metals' empty p shells aren't projected on, so their neighbours' counts and shares take in part of that weight.", "The d shell of Y is wide enough to take in part of the neighbours' states, so its weight in the filled states and at the Fermi level can be too high.", "These states are calculated without spin–orbit coupling, which would split Au 5d."], "values": {"filled_shells": {"Y 4d": {"electrons_per_atom": 2.2, "centre_eV": -3.03, "lower_mark_eV": -7.9, "upper_mark_eV": -0.4}, "Au 5d": {"electrons_per_atom": 9.6, "centre_eV": -5.4, "lower_mark_eV": -6.9, "upper_mark_eV": -3.4}, "Si 3p": {"electrons_per_atom": 3.2, "centre_eV": -3.77, "lower_mark_eV": -7.2, "upper_mark_eV": -0.7}}, "states_at_the_fermi_level_per_eV_per_atom": 0.28, "mean_states_per_eV_per_atom_in_ranges_from_the_fermi_level": {"−1.5 to 0 eV": 0.44, "−0.3 to 0 eV": 0.29, "0 to 0.3 eV": 0.32, "0 to 1.5 eV": 0.3}, "shares_at_the_fermi_level_percent": {"Y 4d": 40, "Si 3p": 26, "Au 5d": 14, "the rest": 20}, "states_at_the_fermi_level_per_eV_per_atom_of_its_element": {"Y 4d": 0.53, "Au 5d": 0.079, "Si 3p": 0.26}}, "structure": {"cell": {"a": 15.896, "b": 4.266, "c": 9.507, "beta": 125.88}, "sites": [["Y", "2a", 0, 0, 0], ["Y", "4i", 0.3146, 0, 0.3163], ["Au", "2c", 0, 0, 0.5], ["Au", "4i", 0.1559, 0, 0.4111], ["Au", "4i", 0.3184, 0, 0.962], ["Au", "4i", 0.4942, 0, 0.7129], ["Si", "4i", 0.1207, 0, 0.8373], ["Si", "4i", 0.3347, 0, 0.7195]], "relaxed_in": "r²SCAN", "starting_structure": "a calculated one from the Alexandria database"}, "ground_state": {"method": "r²SCAN", "program": "our DFT code", "energy_above_hull_meV_per_atom": 27, "magnetic_order": "none"}, "notes_on_the_results": {"notes": ["Within 1.5 eV of the Fermi level the density of states, per eV and atom and averaged over about 0.1 eV, is highest (0.58) at −1.40 eV. It stays above half of that from −2.23 to −0.18 eV, which reaches beyond those 1.5 eV. Within 1.5 eV of the Fermi level it is lowest (0.19) at +0.75 eV."]}, "run_times": {"this_property": ["Our DFT code, r²SCAN single point with density of states (14 atoms, 9×9×9 k-mesh, 17×17×17 k-mesh for the density of states): 8.8 min on 16 vCPUs (Intel Xeon)."]}}